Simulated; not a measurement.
{"formula": "Tl3HgZn2F9", "space_group": "P-3m1", "property": "effective masses", "method": {"name": "r²SCAN without spin–orbit coupling or phonons, as the bare bands' conductivity masses, averaged over each edge's carriers at 300 K", "program": "The DFT code and BoltzTraP2 26.3.1", "known_error": "In our tests against HSE06 with spin–orbit coupling, r²SCAN's mean masses were 8% off for the electrons of 12 semiconductors and 13% off for the holes of nine, which were mostly too light."}, "notes": ["A carrier's mass is the harmonic mean over directions.", "The distance to the next band is the least at one k-point, among the states within 0.1 eV of the edge.", "Spin–orbit coupling on its heavy atoms can change the masses markedly.", "The remaining notes are on the crystal's structure and ground state.", "Without spin–orbit coupling, the gap in r²SCAN of a halide of Tl or Pb is typically about 10% too narrow.", "With spin–orbit coupling a gap in r²SCAN is usually too narrow, so it needn't be nearer the real one than the gap without."], "caution": "Some of these results are doubtful; see the notes after them.", "values": {"electron_mass_mₑ": 2.4, "electron_masses_by_direction_mₑ": {"in the ab plane": 2.5, "along c": 2.2}, "electron_density_of_states_mass_mₑ": 4.6, "effective_density_of_conduction_states_at_300_K_per_cm3": 2.5e+20, "conduction_bottom_at": "L", "distance_to_the_next_conduction_band_eV": 1.32, "hole_mass_mₑ": 1.8, "hole_masses_by_direction_mₑ": {"in the ab plane": 1.7, "along c": 1.9}, "hole_density_of_states_mass_mₑ": 11, "effective_density_of_valence_states_at_300_K_per_cm3": 8.8e+20, "valence_top_at": "A", "distance_to_the_next_valence_band_eV": 0.0}, "structure": {"cell": {"a": 5.97, "c": 7.424}, "sites": [["Tl", "1a", 0, 0, 0], ["Tl", "2d", "1/3", "2/3", 0.3292], ["Hg", "1b", 0, 0, 0.5], ["Zn", "2d", "1/3", "2/3", 0.8486], ["F", "3e", 0.5, 0, 0], ["F", "6i", 0.1761, 0.8239, 0.6874]], "relaxed_in": "r²SCAN", "starting_structure": "a calculated one from the Alexandria database"}, "ground_state": {"method": "r²SCAN", "program": "dft", "energy_above_hull_meV_per_atom": 5, "magnetic_order": "none"}, "notes_on_the_results": {"notes": ["Two bands meet at the valence top, to within 5 meV.", "HSE06 puts the valence top at H, so the holes' masses may differ from these."]}, "run_times": {"this_property": ["r²SCAN single point with band energies, 2 runs (15 atoms, 48 k-points): 7 s (bands at 1 k-point) and 21 s (bands at 38 k-points) on 4 vCPUs (Intel Xeon).", "r²SCAN single point with band energies, 5 runs (15 atoms, 48 k-points): from 12 s (bands at 265 k-points) to 19 s (bands at 320 k-points) on 16 vCPUs (Intel Xeon), summing to 73 s.", "BoltzTraP2, band interpolation and Boltzmann transport (15 atoms, 5 bands, 768 irreducible k-points): 21 s on 4 vCPUs (AMD EPYC).", "Together these used 23 vCPU-minutes."]}}